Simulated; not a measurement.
{"formula": "RhSb2", "space_group": "P2_1/c", "property": "dielectric response", "method": {"name": "r²SCAN perturbation theory, at 0 K", "program": "dft", "known_error": "In our tests against measurements, in r²SCAN, electronic permittivities were typically 5% off (81 crystals)."}, "notes": ["The values leave out spin–orbit coupling."], "caution": "Some of these results are doubtful; see the notes after them.", "structure": {"cell": {"a": 6.661, "b": 6.606, "c": 6.738, "beta": 116.21}, "sites": [["Rh", "4e", 0.2288, -0.0001, 0.2133], ["Sb", "4e", 0.1552, 0.1378, 0.8252], ["Sb", "4e", 0.349, 0.6357, 0.1274]], "relaxed_in": "r²SCAN", "starting_structure": "a measured one from the Crystallography Open Database"}, "values": {"static_permittivity": null, "electronic_permittivity": null, "ionic_permittivity": null, "refractive_index": null, "principal_refractive_indices": null, "birefringence": null, "reflectance_below_the_gap": null, "electronic_polarisability_Å3_per_formula_unit": null, "static_permittivity_tensor": null, "electronic_permittivity_tensor": null, "born_charges_e": null, "infrared_active_frequencies_cm-1": null, "permittivity_that_each_adds": null, "other_optical_frequencies_cm-1": null, "highest_polar_longitudinal_frequency_cm-1": null}, "ground_state": {"method": "r²SCAN", "program": "dft", "energy_above_hull_meV_per_atom": 0, "magnetic_order": "none"}, "notes_on_the_results": {"notes": ["The k-mesh may be coarse for the vibrations. It wasn't refined further, since a small error in their forces would change the static permittivity by under 4%.", "The numbers that follow are only as calculated, and are too unsure to count as results. In r²SCAN the gap is only 0.06 eV, under our limit of 0.1 eV, below which the response to a field may not be converged.", "Electronic permittivity ε∞, with the ions held: 31.06 along b, and from 27.73 to 29.29 in the plane of a and c, with a mean of 29.36. Well below the gap and above the vibrations, the mean gives a refractive index of 5.419, and the birefringence is 0.308. The least direct gap is only 0.18 eV in r²SCAN, whose gaps are usually too narrow, so the electronic permittivity and the figures that follow from it may be too large. In our tests r²SCAN's ε∞ was 7% above measurement in GaAs, but 29% in Cu₂O, whose band edge has d states.", "Born charges in e, as means over directions: Rh −5.59 (principal values −6.34, −5.64 and −4.79), Sb1 +3.03 (principal values +2.36, +3.20 and +3.53), Sb2 +2.56 (principal values +1.71, +2.74 and +3.23).", "Static permittivity, with the ions free and the cell held: 41.0 along b, and from 37.5 to 39.1 in the plane of a and c, with a mean of 39.2. Of the 9.85 that the ions add to the mean permittivity, 3.31 comes from the vibration at 194 cm⁻¹ (kinetic energy 68% Rh and 32% Sb), 1.49 from that at 101 cm⁻¹ (86% Sb and 14% Rh) and 1.34 from that at 224 cm⁻¹ (53% Sb and 47% Rh). The polar vibrations' mean frequency, weighted by what each adds and taken over inverse squares, is 158 cm⁻¹.", "Optical vibrations at Γ, without the longitudinal shift, run from 68 to 232 cm⁻¹, and number 33. The lowest optical vibration's kinetic energy is 86% Sb and 14% Rh, and the highest one's 57% Rh and 43% Sb. With the field that a long polar wave brings, the highest frequency in any direction is 243 cm⁻¹.", "The remaining notes are on the crystal's structure and ground state.", "In r²SCAN, a gap as narrow as this crystal's is often half the real one, or less."]}, "run_times": {"this_property": ["r²SCAN DFPT Γ-point phonons, permittivity and Born charges with their ground state (12 atoms, 144 k-points, further k-points of its own for the field's response): 4.1 min on 16 vCPUs (AMD EPYC)."]}}